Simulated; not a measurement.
{"formula": "Cu6TaNbSe8", "space_group": "F-43m", "property": "point defect", "of": {"defect": "Se vacancy", "site": ["Se", "16e", 0.6247, 0.6247, 0.6247]}, "method": {"name": "HSE06 supercell at one k-point, with the atoms held where r²SCAN left them after a search in PBEsol, and corrected for its size", "program": "VASP 6.6.1, with our DFT code for the band gap and the permittivities, and pydefect 0.10.1 for the correction", "known_error": "Seven anion vacancies' levels were 0.5 eV from measured ones on average."}, "notes": ["Charges from +2 to −2 were calculated, in a supercell of 64 atoms whose images lie 11.3 Å apart. There, at one mean-value k-point, away from Γ, VASP relaxed twelve defect structures with PBEsol, and then, with r²SCAN, the best at each charge that the defect held. A relaxation stops, often at its first step in the second functional, once it is predicted to gain under 4 meV more in the first or 8 meV in the second, and that gain is counted. One that runs out of steps may have up to 50 meV left. The size correction (after Kumagai and Oba) uses a static permittivity of 7.0. Of two sites it is on the one that is lowest at a charge of +2, by 0.18 eV in PBEsol. Its other charges were started only there, and on another site its levels may differ.", "The remaining notes are on the crystal's structure and ground state.", "r²SCAN puts Cu's and Ag's filled d levels too high, so such a compound's gap is typically 0.6 to 1.1 eV too narrow, and can close."], "caution": "Some of these results are doubtful; see the notes after them.", "values": {"host_band_gap_eV": 2.3, "stable_charges": [1, 0, -1], "transition_levels": [{"charges": "+1/0", "above_valence_band_eV": 0.83, "below_conduction_band_eV": 1.47}, {"charges": "0/-1", "above_valence_band_eV": 2.2, "below_conduction_band_eV": 0.1}]}, "structure": {"cell": {"a": 11.33}, "sites": [["Cu", "24f", 0.2503, 0, 0], ["Ta", "4a", 0, 0, 0], ["Nb", "4b", 0.5, 0.5, 0.5], ["Se", "16e", 0.1245, 0.1245, 0.1245], ["Se", "16e", 0.6247, 0.6247, 0.6247]], "relaxed_in": "r²SCAN", "starting_structure": "a calculated one from the Materials Project"}, "ground_state": {"method": "r²SCAN", "program": "our DFT code", "energy_above_hull_meV_per_atom": 0, "magnetic_order": "none"}, "notes_on_the_results": {"notes": ["VASP then ran HSE06 on five of the defect's structures and on the perfect cell, with the atoms held. Those are the states that were stable in r²SCAN or might become so, and the hybrid hasn't tested any other charge. The valence-band top is the perfect cell's highest level, moved by r²SCAN's step from its k-point to the true top, and the gap of 2.3 eV is HSE06's by our DFT code. These values leave out spin–orbit coupling, which narrows the ground state's gap by 0.02 eV.", "As the Fermi level rises through the gap, the defect's charge goes from +1 to 0, then −1. (+1/0) lies 0.83 eV above the valence-band top and 1.47 eV below the conduction-band bottom. (0/−1) lies 2.20 eV above the valence-band top and 0.10 eV below the conduction-band bottom.", "Counting from the valence-band top, the study from r²SCAN's energies, in the same gap, has (+1/0) at 0.93 eV; (0/−1) at 2.03 eV.", "At a charge of +1, with one unpaired electron and 84% of the atoms' spin on one Nb, its 3 nearest Cu (at first 2.45 Å away) move about 0.4 Å outwards, and its nearest Nb (at first 2.45 Å away) moves about 0.05 Å outwards. At a charge of 0, its 3 nearest Cu (at first 2.45 Å away) move about 0.05 Å inwards, and its nearest Nb (at first 2.45 Å away) moves about 0.2 Å outwards. At a charge of −1, with one unpaired electron and 70% of the atoms' spin on one Nb, its 3 nearest Cu (at first 2.45 Å away) move by up to 0.1 Å outwards and 0.5 Å inwards, and its nearest Nb (at first 2.45 Å away) moves about 0.1 Å outwards.", "The level (0/−1) lies so near the conduction-band bottom that the charge −1 may not be stable."]}, "run_times": {"this_property": ["Our DFT code, r²SCAN single point (16 atoms, 3×3×3 k-mesh): 14 s on 4 vCPUs (AMD EPYC).", "Our DFT code, HSE06 single point with band energies (16 atoms, 3×3×3 k-mesh, bands at 1 k-point): 56 s on 16 vCPUs (AMD EPYC).", "Our DFT code, r²SCAN single point with band energies (16 atoms, 4×4×4 k-mesh, bands at 4 k-points): 25 s on 4 vCPUs (AMD EPYC).", "Our DFT code, r²SCAN DFPT Γ-point phonons, permittivity and Born charges with their ground state (16 atoms, 4×4×4 k-mesh, further k-points of its own for the field's response): 63 s on 16 vCPUs (AMD EPYC).", "pydefect, finite-size charge corrections, 18 runs: 2 to 4 s each on 4 vCPUs, summing to 51 s.", "Its runs, timed or not, include those on the perfect crystal, and the semilocal search for the defect's structures."]}}